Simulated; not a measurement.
{"formula": "SrGeO3", "space_group": "C2/c", "property": "surface energy and band edges", "of": {"face": "(1 1 0)", "termination": "half a plane of SrO2, with O at 0.65 Å beneath it as cut"}, "method": {"name": "r²SCAN on a slab, with HSE06 for the band edges that are marked so", "program": "dft", "known_error": "In our tests on ten faces, ionisation energies were on average 0.4 eV off in HSE06 and 0.8 in r²SCAN, and up to 1.1 and 1.7 too low (MgO), and seven faces' affinities 0.3 and 0.4 eV off on average, and up to 0.9 and 1.2; the surface energy is untested."}, "notes": ["The band edges are the crystal's own, and leave out the face's states in the gap.", "The cut leaves half of one plane on each side, and a face that ends in a whole plane can have very different values.", "The cut breaks 12.9 Sr–O (2.46 to 2.76 Å) bonds per nm², for the two new faces together.", "The slab is bare and stoichiometric. A learned potential (PET-OMat) chose its cut and starting positions, from which r²SCAN relaxed it, with its middle held. A reconstruction may have been missed.", "The remaining notes are on the crystal's structure and ground state.", "The gap in r²SCAN is typically 20 to 30% too narrow, by our tests."], "values": {"surface_energy_J_per_m2": 0.77, "ionisation_energy_eV": 6.2, "electron_affinity_eV": 2.07, "ionisation_energy_hse06_eV": 7.0, "electron_affinity_hse06_eV": 1.72, "gap_at_face_eV": 3.32, "filled_surface_states_above_valence_top_eV": 0.81, "tensile_surface_stress_averaged_over_directions_N_per_m": 0.1, "outer_atoms_move_out_from_slab_middle_A": {"O": -0.08, "Sr": -0.2}}, "structure": {"cell": {"a": 12.562, "b": 7.273, "c": 11.265, "beta": 111.34}, "sites": [["Sr", "4c", 0.25, 0.25, 0], ["Sr", "8f", 0.0858, 0.2437, 0.4993], ["Ge", "4e", 0, 0.8433, 0.25], ["Ge", "8f", 0.1295, 0.4525, 0.2463], ["O", "4e", 0, 0.3504, 0.25], ["O", "8f", 0.0506, 0.0612, 0.899], ["O", "8f", 0.1161, 0.3011, 0.7486], ["O", "8f", 0.1251, 0.4066, 0.0951], ["O", "8f", 0.2276, 0.4038, 0.3944]], "relaxed_in": "r²SCAN", "starting_structure": "a measured one from the Crystallography Open Database", "slab": {"atoms": 180, "thickness_A": 18.5, "surface_cell": {"a": 11.27, "b": 14.52, "gamma": 71.6}}}, "ground_state": {"method": "r²SCAN", "program": "dft", "energy_above_hull_meV_per_atom": 0, "magnetic_order": "none"}, "run_times": {"this_property": ["The learned potential PET-OMat, first guess at the structure, which DFT may not use (30 atoms): 11 s on 4 vCPUs (AMD EPYC).", "The learned potential PET-OMat, screening and relaxations of candidate slabs, 4 runs: from 3.5 min (at most 128 atoms, 1 face) to 16 min (at most 128 atoms, 12 faces) on 16 vCPUs (AMD EPYC), summing to 34 min.", "r²SCAN relaxation in a fixed cell, 6 runs (cell with vacuum): from 4.0 min (90 atoms, 6 k-points, 5 steps) to 34 min (180 atoms, 4 k-points, 6 steps) on 16 vCPUs, summing to 90 min.", "r²SCAN single point, 10 runs: from 21 s (60 atoms, 16 k-points) to 6.6 min (180 atoms, 4 k-points, cell with vacuum) on 16 vCPUs, summing to 19 min.", "r²SCAN single point, 2 runs (30 atoms, 30 k-points): 45 s each on 4 vCPUs (Intel Xeon).", "r²SCAN single point with band energies, 3 runs (cell with vacuum): from 3.5 min (90 atoms, 6 k-points, bands at 17 k-points) to 20 min (180 atoms, 4 k-points, bands at 14 k-points) on 16 vCPUs, summing to 38 min.", "r²SCAN single point with band energies, 2 runs (30 atoms, bands at 1 k-point): 23 s (15 k-points) and 28 s (18 k-points) on 4 vCPUs (Intel Xeon).", "HSE06 single point with band energies (30 atoms, 15 k-points, bands at 1 k-point): 3.4 min on 16 vCPUs (AMD EPYC).", "HSE06 single point, 2 runs (2 k-points, cell with vacuum): 24 min (90 atoms) and 32 min (120 atoms) on 32 vCPUs (AMD EPYC).", "HSE06 single point, unfinished (60 atoms, 4 k-points, cell with vacuum): 5.0 h on 16 vCPUs (AMD EPYC).", "Together these used 159 vCPU-hours.", "These runs were for 3 cuts of its faces together."]}}